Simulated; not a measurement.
{"series": "C2H2* → 2 CH* on CsCl-type RuSi(110)", "what_changes": "the layer that covers the face", "about": "These values are gathered from the members' own records, and the series may have further members that aren't given here. A pair of members is compared in the methods that have both. The methods disagree on it if two put it in opposite orders, each by more than any stated margin, and it's otherwise too close to tell if one is within that margin. Signs are counted likewise. A percentage is null where the mean size is within the margin. Agreement between methods doesn't show that they're right.", "quantities": [{"quantity": "the top above the free molecule, in eV", "methods_and_checks": ["Plane-wave PAW DFT. rev-vdW-DF2 made the structures and vibrations, from starts that learned potentials proposed, and r²SCAN+rVV10, optB88-vdW and RPBE are single points on those structures. optB88-vdW is close kin to rev-vdW-DF2, so their agreement shows little. RPBE has no dispersion, so it binds large fragments too weakly, to the slab and to each other. A star marks what is adsorbed. Energies are electronic, with no zero-point energy unless they say so. PET-MAD ran with D3 dispersion. A covered cell keeps its whole layer, and no barrier to getting through that is counted. Against 15 barriers of small molecules on Ru, Rh, Ir and NiAl, derived from measurements (three are those of functionals that match molecular beams, one of them RPBE), the mean absolute error was 0.41 eV (46% of the mean size) in rev-vdW-DF2, 0.50 (55%) in r²SCAN+rVV10, 0.35 (39%) in optB88-vdW and 0.16 (18%) in RPBE. On average rev-vdW-DF2 put the 7 from the gas 0.56 eV (77%) too low, the 5 splittings on the surface 0.29 eV (31%) too low and the 3 recombinations 0.28 eV (22%) too high. In rev-vdW-DF2, 29 differences between them of over 0.2 eV (0.87 on average) were 58% off, and 86% had the right sign. So rev-vdW-DF2 missed our pass mark (0.2 eV and 25%, with differences under 50% off and 85% right in sign). RPBE met it. Trends between faces are barely tested. No measured case had a halogen, a precursor or a large ligand, or was on Mo or a silicide. That check is of clean faces. Among spectators only two values were checked, water's binding among O on Ru and CO's barrier to burning among O on Rh (with 0.44 of a layer, against the measured 0.5), and the mean absolute error was 0.18 eV (20% of the mean size) in rev-vdW-DF2, 0.33 (37%) in r²SCAN+rVV10, 0.18 (21%) in optB88-vdW and 0.27 (30%) in RPBE. These are too few for a pass."], "members": [{"member": "none", "rev-vdW-DF2": -0.68, "r²SCAN+rVV10": -0.8, "optB88-vdW": -0.56, "RPBE": 0.21}, {"member": "Si*, 14 in the cell, or 14.4 a nm²", "note": "Its own record lists doubts.", "rev-vdW-DF2": -0.55, "r²SCAN+rVV10": -0.73, "optB88-vdW": -0.47, "RPBE": 0.23}], "agreement": {"margin": 0.05, "all methods but RPBE": {"on_each_member's_sign": {"agree": 2, "disagree": 0}, "on_each_pair's_order": {"agree": 1, "disagree": 0}}, "all methods": {"on_each_member's_sign": {"agree": 0, "disagree": 2}, "on_each_pair's_order": {"agree": 0, "disagree": 0, "too_close_to_tell": 1}}, "r²SCAN+rVV10 against rev-vdW-DF2": {"on_each_member's_sign": {"agree": 2, "disagree": 0}, "on_each_pair's_order": {"agree": 1, "disagree": 0}, "mean_difference": -0.15, "mean_absolute_difference_as_percent_of_the_mean_size": 24.4, "mean_absolute_difference_in_changes_between_members_as_percent_of_their_mean_size": 46.2}, "optB88-vdW against rev-vdW-DF2": {"on_each_member's_sign": {"agree": 2, "disagree": 0}, "on_each_pair's_order": {"agree": 1, "disagree": 0}, "mean_difference": 0.1, "mean_absolute_difference_as_percent_of_the_mean_size": 16.3, "mean_absolute_difference_in_changes_between_members_as_percent_of_their_mean_size": 30.8}, "RPBE against rev-vdW-DF2": {"on_each_member's_sign": {"agree": 0, "disagree": 2}, "on_each_pair's_order": {"agree": 0, "disagree": 0, "too_close_to_tell": 1}, "mean_difference": 0.835, "mean_absolute_difference_as_percent_of_the_mean_size": 135.8, "mean_absolute_difference_in_changes_between_members_as_percent_of_their_mean_size": 84.6}}}]}